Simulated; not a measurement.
{"formula": "Ca2Ni6BP", "space_group": "R-3m", "property": "Bader charges", "method": {"name": "r²SCAN, with Bader's analysis of the density", "program": "our DFT code", "known_error": "In our tests on over 100 crystals, our DFT code's and VASP's mean charges of an element differed by 0.01 e in the median, and by about 0.3 e at most, in perchlorates, where our DFT code's match a calculation with all the electrons."}, "notes": ["A Bader charge is not an oxidation state: in a salt it's usually smaller, and in an alloy it also counts how the atoms share the space.", "Our own script averages the atoms' charges, and gives any maximum of the density on a bond between two like atoms of a non-metal or metalloid to those atoms.", "Electrons between the atoms, as in an electride, count as an atom's unless the density has a maximum there."], "values": {"mean_charges_e": {"Ca": 1.36, "Ni": -0.24, "B": -0.47, "P": -0.78}, "mean_basin_volumes_Å3": {"Ca": 12.8, "Ni": 14.2, "B": 8.6, "P": 17.2}}, "structure": {"cell": {"a": 5.472, "c": 15.795}, "sites": [["Ca", "6c", 0, 0, 0.2168], ["Ni", "18h", 0.1483, 0.8517, 0.6111], ["B", "3a", 0, 0, 0], ["P", "3b", 0, 0, 0.5]], "relaxed_in": "r²SCAN", "starting_structure": "a calculated one from the Alexandria database"}, "ground_state": {"method": "r²SCAN", "program": "our DFT code", "energy_above_hull_meV_per_atom": 69, "magnetic_order": "none"}, "run_times": {"this_property": ["Our DFT code, r²SCAN single point with Bader charges (10 atoms, 9×9×9 k-mesh): 37 s on 4 vCPUs (AMD EPYC)."]}}